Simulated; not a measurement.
{"formula": "Pb2O(SO4)", "space_group": "C2/m", "property": "lattice thermal conductivity", "of": {"temperature_K": 300}, "method": {"name": "the phonons' Boltzmann equation with three-phonon, four-phonon and isotope scattering, and wave-like tunnelling between branches, on forces from r²SCAN", "program": "The DFT code, phono3py 4.13 and FourPhonon 1.3, with our own scripts for the force constants", "known_error": "In our tests near 300 K, some in PBEsol, crystals that were too anharmonic for this method or had imaginary modes came out at 0.3 to 4 times the measured value."}, "notes": ["An element's sites are numbered in the order in which the structure lists them.", "Wavevectors q are in the reciprocal axes of the conventional cell.", "The vibrations are calculated without spin–orbit coupling, which can shift them with such heavy atoms.", "The remaining notes are on the crystal's structure and ground state.", "The gap in r²SCAN is typically 20 to 30% too narrow, by our tests.", "With spin–orbit coupling a gap in r²SCAN is usually too narrow, so it needn't be nearer the real one than the gap without."], "caution": "Some of these results are doubtful; see the notes after them.", "structure": {"cell": {"a": 13.809, "b": 5.704, "c": 7.077, "beta": 115.48}, "sites": [["Pb", "4i", 0.0265, 0, 0.2723], ["Pb", "4i", 0.3538, 0, 0.8957], ["S", "4i", 0.3315, 0, 0.3418], ["O", "4g", 0, 0.2471, 0], ["O", "4i", 0.2146, 0, 0.2871], ["O", "4i", 0.3946, 0, 0.5722], ["O", "8j", 0.1429, 0.2882, 0.7504]], "relaxed_in": "r²SCAN", "starting_structure": "a measured one from the Crystallography Open Database"}, "values": {"conductivity_W_per_m_K": null}, "ground_state": {"method": "r²SCAN", "program": "dft", "energy_above_hull_meV_per_atom": 0, "magnetic_order": "none"}, "notes_on_the_results": {"notes": ["The conductivity isn't settled, since the calculation gives its phonons a mean width of 23.2% of their frequencies, counting none as over 100%, which is too wide for the method, whose limit is 8%. That width may be the method's error, since the crystal has stiff bonds, with phonons up to 1164 cm⁻¹, and where such bonds swing, as in a molecular ion, this method can overstate four-phonon scattering. Without four-phonon scattering, whose calculated rates are unsure once they are so high, the mean width would be 6.9%. The fitted force constants give no imaginary phonon.", "The solution itself came to 0.70 W/(m K), as a mean over directions. That and the figures below may be far off, and count as no values. In our tests, crystals that were too anharmonic mostly came out at 0.4 to 0.9 times their measured conductivities, but CuI at 4 times. The force constants were fitted to the forces in 86 randomly displaced supercells, with Born charges found by perturbation theory with r²SCAN.", "By direction, the solution came to 0.58 W/(m K) along a, 0.83 along b and 0.72 along c, and its principal values are 0.54, 0.72 and 0.83. The lowest lies 2° from the normal to b and c.", "The heat capacity is 1.95 MJ/(m³ K). In displacements as large as classical thermal motion's, the cubic forces are 14% of the harmonic ones. The strongest bonds set that figure, which says little of a loosely held atom. Over all the modes, most of which carry little heat, the phonons' widths are on average 23.2% of their frequencies, and would be 6.9% without four-phonon scattering. Four-phonon collisions make 36% of the scattering of those that carry the heat.", "Half of the heat is carried by phonons below 46 cm⁻¹, and nine tenths below 432, in a spectrum that reaches 1164 and whose widest gap runs from 610 to 973. Half is carried by free paths of over 1.1 nm, in modes that hold 4.0% of the heat capacity. Half is carried by phonons that are faster than 1.6 km/s, and half by those that live longer than 1.1 ps. These medians follow whichever modes still carry the heat, so more scattering can raise them.", "By frequency, in steps of 50 cm⁻¹ from zero, the shares of the heat are 52, 9, 6, 3, 0, 0, 6, 7, 10 and 3%, with 3% above 500. By branch, counted from the lowest at each wavevector, the first 6 carry 18, 21, 11, 4, 1 and 1%, and the other 42 together 43%.", "These are the 8 modes with the largest shares of the heat on this mesh of 378 wavevectors, each with its number of equivalent wavevectors, its frequency, speed and lifetime, and their joint share: branch 2 at q = (0, 0, 1/7), ×2, 13 cm⁻¹, 2.0 km/s, 16 ps, 3.6%; branch 3 at q = (0, 1/9, 0), ×2, 22 cm⁻¹, 3.2 km/s, 5.1 ps, 2.4%; branch 2 at q = (1/3, 0, −1/7), ×2, 20 cm⁻¹, 2.1 km/s, 6.6 ps, 1.8%; branch 2 at q = (1/3, 1/9, 0), ×4, 19 cm⁻¹, 1.7 km/s, 4.9 ps, 1.4%; branch 2 at q = (1/3, 0, 0), ×2, 13 cm⁻¹, 1.4 km/s, 11 ps, 1.3%; branch 1 at q = (1/3, 1/9, −2/7), ×4, 20 cm⁻¹, 2.3 km/s, 2.8 ps, 1.2%; branch 2 at q = (0, 1/9, 0), ×2, 11 cm⁻¹, 1.5 km/s, 11 ps, 1.2%; branch 1 at q = (0, 1/9, 1/7), ×4, 14 cm⁻¹, 1.4 km/s, 6.4 ps, 1.1%. The modes nearest Γ also stand for the longer waves that the mesh misses, so their shares, and those of the lowest frequencies, depend on the mesh. The four-phonon rates are sampled at random, so the lifetime and share of a mode that is scattered mostly that way can be far off.", "It would be 34% higher without four-phonon scattering, the same with one isotope of each element, and the same by relaxation times, which treat every collision as resisting the flow. Tunnelling between modes gives 59% of it, or 0.41 W/(m K), which is left out of the shares of the heat above. Our own correction for the longest sound waves, which phono3py's mesh samples poorly, gives 4% of the conductivity. In grains of 100 nm, whose walls scatter every phonon, it is 0.69 W/(m K), or 99% as much. That includes 0.41 W/(m K) of tunnelling, which was calculated again with the walls' scattering added to the modes' widths. Of the heat in those grains, tunnelling aside, half is carried below 49 cm⁻¹ and nine tenths below 433, and the lowest three branches carry 48%. With tunnelling, the conductivity within such a grain is 0.57 W/(m K) along a, 0.82 along b and 0.71 along c. Tunnelling isn't calculated again for the mean values without four-phonon scattering and with one isotope of each element, but is held at 0.41 W/(m K).", "By the fitted force constants, the lowest optical mode at Γ is 36 cm⁻¹, with 87% of its kinetic energy on Pb (56% on Pb2 and 31% on Pb1) and 11% on O; and the lowest mode of the waves that double the cell, at q = (0, 0, 1/2), is 17 cm⁻¹, moving the atoms mostly along b, with 95% of its kinetic energy on Pb (49% on Pb1 and 46% on Pb2). Under 40 cm⁻¹ the fit can be off by tens of cm⁻¹, and can hide a weak instability. A mode can be low because its atoms are heavy, so these shares needn't show which atom is held most loosely.", "At 300 K its phonons are strongly damped. Heat then also shifts their frequencies, which is left out, and can change the value by a third or more. The widths and the four-phonon share may be too high, and the conductivity too low, since the crystal has stiff bonds, with phonons up to 1164 cm⁻¹, and where such bonds swing, as in a molecular ion, this method can overstate four-phonon scattering.", "A separate calculation of its harmonic spectrum, by frozen waves, found no imaginary mode at its own wavevectors."]}, "run_times": {"this_property": ["Drawing of randomly displaced supercells: 1 s on 4 vCPUs (Intel Xeon).", "r²SCAN single point, 74 runs: from 7 s (64 atoms, 4 k-points) to 26 s (80 atoms, 9 k-points) on 16 vCPUs (AMD EPYC), summing to 15 min.", "r²SCAN single point, 16 runs: from 13 s (48 atoms, 3 k-points) to 27 s (80 atoms, 2 k-points) on 4 vCPUs (AMD EPYC), summing to 5.2 min.", "r²SCAN DFPT permittivity and Born charges with their ground state (16 atoms, 48 k-points, further k-points of its own for the field's response): 16 s on 16 vCPUs (AMD EPYC).", "phono3py and FourPhonon, phonon Boltzmann transport with three-phonon scattering and randomly sampled four-phonon processes, after a fit of force constants to given forces (16 atoms, 378 three-phonon q-points): 3.4 min on 16 vCPUs (AMD EPYC).", "Together these used 5.4 vCPU-hours."]}}